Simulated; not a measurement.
{"formula": "NbSbO4", "space_group": "P-1", "property": "orbital make-up of the electronic states", "method": {"name": "r²SCAN, with Löwdin's projections of the states", "program": "our DFT code", "known_error": "In our tests on 61 crystals, our DFT code and VASP agreed within 0.05 eV on a centre and 1 point on a share nine times in ten, but another choice of orbitals often changes a share by 10 to 60% of itself, and typically moves a centre by 0.1 eV, or by 0.3 for an early metal's d and 0.7 for a metal's p."}, "notes": ["Our DFT code projects the states on free atoms' orbitals, made orthogonal by Löwdin's method, and our own script averages over energy, so counts and shares are approximate.", "A shell's centre is the mean energy of the middle 80% of its filled states, over all its element's atoms, and its marks are the means around their 10% and 90% points. Its count includes its share of the bonds, so a formally empty shell has one too.", "What a shell has below the lowest energy that is counted, as in the 2s bands of N, O and F, is left out, so its count can be short.", "Energies are from the valence-band top, and states are counted down to −12 eV, or −17 for Sb 5s. A shell may have gaps between its marks, so its centre is a mean and needn't be a level. Weight in a distant band can pull a mark far out, and the centre too.", "The shares of the highest filled and the lowest empty state are means over any states that are degenerate with them. Those within 0.3 eV can differ, since a flatter band nearby can outweigh that state.", "The rest of the states lies in shells that aren't named, such as most elements' outer s, or in no orbital, as between the atoms. Most metals' empty p shells aren't projected on, so their neighbours' counts and shares take in part of that weight.", "These states are calculated without spin–orbit coupling, which would split Sb 5p.", "The remaining notes are on the crystal's structure and ground state.", "The gap in r²SCAN is typically 20 to 30% too narrow, by our tests."], "values": {"filled_shells": {"Nb 4d": {"electrons_per_atom": 2.5, "centre_eV": -4.33, "lower_mark_eV": -6.0, "upper_mark_eV": -2.4}, "Sb 5s": {"electrons_per_atom": 1.6, "centre_eV": -5.99, "lower_mark_eV": -9.4, "upper_mark_eV": -0.6}, "Sb 5p": {"electrons_per_atom": 1.4, "centre_eV": -3.87, "lower_mark_eV": -6.0, "upper_mark_eV": -0.7}, "O 2p": {"electrons_per_atom": 4.9, "centre_eV": -3.28, "lower_mark_eV": -5.9, "upper_mark_eV": -1.4}}, "shares_within_0.3_eV_of_the_valence_band_top_percent": {"O 2p": 58, "Sb 5s": 23, "Sb 5p": 15, "Nb 4d": 2, "the rest": 2}, "shares_within_0.3_eV_of_the_conduction_band_bottom_percent": {"Nb 4d": 75, "O 2p": 12, "Sb 5p": 9, "the rest": 4}, "shares_of_the_highest_filled_state_percent": {"O 2p": 59, "Sb 5s": 24, "Sb 5p": 13, "Nb 4d": 1, "the rest": 2}, "shares_of_the_lowest_empty_state_percent": {"Nb 4d": 80, "O 2p": 10, "Sb 5p": 7, "the rest": 3}}, "structure": {"cell": {"a": 5.472, "b": 7.614, "c": 8.249, "alpha": 102.81, "beta": 90.43, "gamma": 93.5}, "sites": [["Nb", "2i", 0.2205, 0.3424, 0.1753], ["Nb", "2i", 0.2418, 0.327, 0.6759], ["Sb", "2i", 0.2415, 0.8866, 0.1545], ["Sb", "2i", 0.2761, 0.8449, 0.6507], ["O", "2i", 0.0024, 0.9043, 0.8165], ["O", "2i", 0.0516, 0.8338, 0.3464], ["O", "2i", 0.081, 0.5526, 0.7459], ["O", "2i", 0.185, 0.3136, 0.9535], ["O", "2i", 0.2689, 0.3267, 0.4593], ["O", "2i", 0.4391, 0.545, 0.2317], ["O", "2i", 0.4355, 0.099, 0.6802], ["O", "2i", 0.4622, 0.1485, 0.1704]], "relaxed_in": "r²SCAN", "starting_structure": "a guess, made by putting other elements into another crystal's structure, and relaxing or resizing it with learned potentials"}, "ground_state": {"method": "r²SCAN", "program": "our DFT code", "energy_above_hull_meV_per_atom": 42, "magnetic_order": "none"}, "notes_on_the_results": {"notes": ["The remaining notes are on the crystal's structure and ground state.", "The crystal lies 42 meV per atom above another structure of this formula, a measured one (COD 1530606) in space group Pna2_1."]}, "run_times": {"this_property": ["Our DFT code, r²SCAN single point with density of states (24 atoms, 60 k-points, 560-point k-mesh for the density of states): 71 s on 16 vCPUs (AMD EPYC)."]}}